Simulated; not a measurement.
{"formula": "Ti2Fe2IrPtAl2", "space_group": "P-4m2", "property": "magnetic moments under pressure", "method": {"name": "r²SCAN, from cells of slightly less and more volume with the shape and atoms relaxed, at 0 K", "program": "dft", "known_error": "In our tests of r²SCAN on three strongly magnetic metals, the net moment's fall with pressure was within 12% of the measured one in two of them, but three times too small in YFe₂, and in 29 crystals whose d ln m/d ln V was 1 or more, another meta-GGA found no magnetic order in half, and typically differed by a factor of two in the rest."}, "notes": ["The values leave out spin–orbit coupling.", "The remaining notes are on the crystal's structure and ground state.", "r²SCAN puts the magnetic metals Cr, Fe and Co too low in energy beside many of their compounds, so one that has been made can seem unstable, most of all where that element is among its competing phases.", "r²SCAN can give a metal moments that are too large, or that the real one lacks, and can choose the wrong order."], "caution": "The crystal's structure or ground state is in some doubt; see the notes after the results.", "values": {"log_moment_slope_with_log_volume": 3.88, "hydrostatic_bulk_modulus_GPa": 186}, "structure": {"cell": {"a": 4.228, "c": 6.066}, "sites": [["Ti", "2g", 0, 0.5, 0.2462], ["Fe", "1a", 0, 0, 0], ["Fe", "1c", 0.5, 0.5, 0.5], ["Ir", "1b", 0.5, 0.5, 0], ["Pt", "1d", 0, 0, 0.5], ["Al", "2g", 0, 0.5, 0.7513]], "relaxed_in": "r²SCAN", "starting_structure": "a calculated one from the Open Quantum Materials Database"}, "ground_state": {"method": "r²SCAN", "program": "dft", "energy_above_hull_meV_per_atom": 1, "magnetic_order": "antiferromagnetic"}, "notes_on_the_results": {"notes": ["With 2% less and more volume (steps of 0.02 in ln V), and the shape and atoms relaxed, in the same magnetic order, the pressure changes by +3.94 and −3.48 GPa, which is a bulk modulus of 186 GPa. Each 1% of volume changes a by 0.32% and c by 0.37%.", "The integral of the spin density's size, which is 0.48 μB per atom, changes by −7.16% when squeezed and by +8.37% when stretched, so d ln m/d ln V is 3.88.", "The remaining notes are on the crystal's structure and ground state.", "In its magnetic order, a distortion shifts atoms by up to 0.01 Å, which is averaged out in the structure that is given."]}, "run_times": {"this_property": ["r²SCAN relaxation in a fixed cell, 6 runs (32 atoms, 200 k-points, spin-polarised): from 2.3 min to 5.1 min (both of those: 3 steps) on 16 vCPUs (AMD EPYC), summing to 22 min."]}}